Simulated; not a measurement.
{"formula": "Ba4AgIn", "space_group": "P4/mmm", "property": "magnetic ground state among collinear orders", "method": {"name": "r²SCAN", "program": "dft", "known_error": "On metals with no moment on V to Ni or in an f shell in our tests, it told rightly whether a magnet has a net moment or is an antiferromagnet in 4 of 7, gave moments to 7 of 18 that have no magnetic order, and made weak magnets' moments several times too large. Its competing phases and elements may have used any of our builds. Put on one zero, their energies agreed within 0.13 meV per atom in nine of ten, but about one magnetic run in fifty ended in another state."}, "notes": ["The moments are spins alone, and a site's is that within a sphere whose radius is about 0.4 of its atom's shortest bond.", "A label such as Ba1 counts that element's sites, in the structure's order.", "r²SCAN can give a metal moments that are too large, or that the real one lacks, and can choose the wrong order."], "caution": "Some of these results are doubtful; see the notes after them.", "structure": {"cell": {"a": 4.197, "c": 15.852}, "sites": [["Ba", "2g", 0, 0, 0.368], ["Ba", "2h", 0.5, 0.5, 0.1223], ["Ag", "1a", 0, 0, 0], ["In", "1d", 0.5, 0.5, 0.5]], "relaxed_in": "r²SCAN", "starting_structure": "a calculated one from the Alexandria database"}, "values": {"magnetic_order": "ferromagnetic", "kind_of_order_is_decided_in_this_method": false, "net_moment_μB_per_formula_unit": 1.05, "magnetisation_T": 0.044, "site_moments_μB": {"Ba1": 0.04, "Ba2": 0.07, "Ag": 0.04, "In": 0.19}, "spin_polarisation_at_fermi_level_percent": -28, "list_of_orders": [{"order": "parallel spins", "energy_meV_per_magnetic_atom": 0}, {"order": "spins opposed in all of the In–In pairs at 15.82 Å", "energy_meV_per_magnetic_atom": 4.6}, {"order": "no moments", "energy_meV_per_magnetic_atom": 66}]}, "ground_state": {"method": "r²SCAN", "program": "dft", "energy_above_hull_meV_per_atom": 38}, "notes_on_the_results": {"notes": ["By their coarse meshes of k-points, the list's energies can be several meV off.", "The polarisation is averaged over about 0.1 eV, and is negative since it favours the minority spin.", "The magnetic order is undecided, since the lowest states are too close to rank with confidence. One of them has opposed spins and no net moment, and the values are for another.", "This is the lowest state found from eight collinear starts. The list's distances and energies, per In, are from rougher runs with fewer k-points, on the structure relaxed from parallel spins. With the two compared states relaxed and with the full k-points, the best other state lies 0.2 meV per In higher. Most of the moment lies outside the spheres of the atoms that count as magnetic, so these energies aren't couplings between those atoms' spins."]}}